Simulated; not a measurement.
{"formula": "Ag2SbS3", "space_group": "Immm", "property": "Bader charges", "method": {"name": "r²SCAN, with Bader's analysis of the density", "program": "our DFT code", "known_error": "In our tests on over 100 crystals, our DFT code's and VASP's mean charges of an element differed by 0.01 e in the median, and by about 0.3 e at most, in perchlorates, where our DFT code's match a calculation with all the electrons."}, "notes": ["A Bader charge is not an oxidation state: in a salt it's usually smaller, and in an alloy it also counts how the atoms share the space.", "Our own script averages the atoms' charges, and gives any maximum of the density on a bond between two like atoms of a non-metal or metalloid to those atoms.", "Electrons between the atoms, as in an electride, count as an atom's unless the density has a maximum there.", "The values leave out spin–orbit coupling."], "values": {"mean_charges_e": {"Ag": 0.52, "Sb": 1.35, "S": -0.79}, "mean_basin_volumes_Å3": {"Ag": 17.7, "Sb": 18.4, "S": 21.9}}, "structure": {"cell": {"a": 3.863, "b": 5.294, "c": 11.687}, "sites": [["Ag", "4i", 0, 0, 0.3343], ["Sb", "2a", 0, 0, 0], ["S", "2d", 0.5, 0, 0.5], ["S", "4j", 0.5, 0, 0.1626]], "relaxed_in": "r²SCAN", "starting_structure": "a calculated one from the Alexandria database"}, "ground_state": {"method": "r²SCAN", "program": "our DFT code", "energy_above_hull_meV_per_atom": 46, "magnetic_order": "none"}, "run_times": {"this_property": ["Our DFT code, r²SCAN single point with Bader charges (6 atoms, 960 k-points): 19 s on 4 vCPUs (Intel Xeon)."]}}